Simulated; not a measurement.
{"formula": "ErCu2Si2", "space_group": "I4/mmm", "property": "Bader charges", "method": {"name": "r²SCAN, with Bader's analysis of the density", "program": "our DFT code", "known_error": "In our tests on ten compounds of lanthanides with 4f in the core, our DFT code's charge on the lanthanide was 0.03 to 0.08 e higher than VASP's, and no other element's differed by more."}, "notes": ["A Bader charge is not an oxidation state: in a salt it's usually smaller, and in an alloy it also counts how the atoms share the space.", "Our own script averages the atoms' charges, and gives any maximum of the density on a bond between two like atoms of a non-metal or metalloid to those atoms.", "Electrons between the atoms, as in an electride, count as an atom's unless the density has a maximum there.", "The remaining notes are on the crystal's structure and ground state.", "Er is calculated as trivalent, with its 4f electrons held in the core, so their moment and levels are left out. Its PAW file is pslibrary's, regenerated with an added f projector that was set by agreement with VASP."], "structure": {"cell": {"a": 3.927, "c": 9.907}, "sites": [["Er", "2a", 0, 0, 0], ["Cu", "4d", 0, 0.5, 0.25], ["Si", "4e", 0, 0, 0.3825]], "relaxed_in": "r²SCAN", "starting_structure": "a calculated one from the Materials Project"}, "values": {"mean_charges_e": {"Er": 1.63, "Cu": -0.32, "Si": -0.49}, "mean_basin_volumes_Å3": {"Er": 15.2, "Cu": 13.7, "Si": 16.9}}, "ground_state": {"method": "r²SCAN", "program": "our DFT code", "energy_above_hull_meV_per_atom": 0, "magnetic_order_without_4f_moments": "none"}, "repeats": [{"of": "Bader's analysis", "report": ["The program critic2 divided VASP's r²SCAN density of our DFT code's structure among the atoms by Bader's method.", "Bader charges, in e, as each element's mean: Er +1.56, Cu −0.34 and Si −0.44.", "The f projector that our DFT code uses for Er was set by agreement with VASP, so the two codes aren't wholly independent here."]}], "run_times": {"this_property": ["Our DFT code, r²SCAN single point with Bader charges (5 atoms, 1,125 k-points): 15 s on 4 vCPUs (AMD EPYC)."]}}